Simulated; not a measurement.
{"formula": "C16H14N2O2S", "space_group": "P-1", "property": "effective masses", "method": {"name": "r²SCAN+rVV10 without spin–orbit coupling or phonons, as the bare bands' conductivity masses, averaged over each edge's carriers at 300 K", "program": "The DFT code and BoltzTraP2 26.3.1"}, "notes": ["A carrier's mass is the harmonic mean over directions.", "The distance to the next band is the least at one k-point, among the states within 0.1 eV of the edge.", "A density-of-states mass gives the effective density of states at 300 K, and can lie under the conductivity mass where a band isn't parabolic.", "Values are capped at 50 mₑ. A heavier mass is only rough, and the interpolation's noise can make it far too light.", "Coordinates of k are in the reciprocal axes of the conventional cell.", "The remaining notes are on the crystal's structure and ground state.", "In a crystal of molecules, the gap in r²SCAN+rVV10 was typically 35 to 45% narrower than by G₀W₀ in our tests."], "values": {"electron_mass_mₑ": 15, "electron_masses_by_direction_mₑ": {"along a": 5.5, "at 18° from the normal to the ab plane": "over 50", "at 19° from b": "over 50"}, "electron_density_of_states_mass_mₑ": 8.3, "effective_density_of_conduction_states_at_300_K_per_cm3": 6e+20, "conduction_bottom_at": "Γ", "distance_to_the_next_conduction_band_eV": 0.26, "hole_mass_mₑ": 13, "hole_masses_by_direction_mₑ": {"at 9° from a": 7.4, "at 20° from the normal to the ac plane": 13, "at 19° from c": "over 50"}, "hole_density_of_states_mass_mₑ": 9.3, "effective_density_of_valence_states_at_300_K_per_cm3": 7.1e+20, "valence_top_at": "near k = (0.44, 0, −0.33)", "distance_to_the_next_valence_band_eV": 0.03}, "structure": {"cell": {"a": 6.841, "b": 10.073, "c": 10.695, "alpha": 112.44, "beta": 88.73, "gamma": 97.54}, "sites": [["C", "2i", 0.0487, 0.2041, 0.4863], ["C", "2i", 0.0972, 0.0719, 0.3943], ["C", "2i", 0.1246, 0.7499, 0.5366], ["C", "2i", 0.1845, 0.9557, 0.7252], ["C", "2i", 0.195, 0.6565, 0.0926], ["C", "2i", 0.1926, 0.6126, 0.4427], ["C", "2i", 0.2056, 0.2244, 0.1566], ["C", "2i", 0.2125, 0.7427, 0.0177], ["C", "2i", 0.2343, 0.5142, 0.0311], ["C", "2i", 0.2393, 0.2921, 0.0555], ["C", "2i", 0.2689, 0.6876, 0.8827], ["C", "2i", 0.2861, 0.0211, 0.4105], ["C", "2i", 0.2893, 0.4561, 0.8966], ["C", "2i", 0.2927, 0.2261, 0.9248], ["C", "2i", 0.3068, 0.5459, 0.823], ["C", "2i", 0.3292, 0.3056, 0.8361], ["H", "2i", 0.1045, 0.2816, 0.2322], ["H", "2i", 0.0801, 0.5477, 0.3654], ["H", "2i", 0.1454, 0.2669, 0.5735], ["H", "2i", 0.1503, 0.6972, 0.1969], ["H", "2i", 0.1461, 0.1105, 0.1075], ["H", "2i", 0.1812, 0.8535, 0.0655], ["H", "2i", 0.2325, 0.5489, 0.4989], ["H", "2i", 0.2882, 0.9074, 0.3473], ["H", "2i", 0.2826, 0.7552, 0.8242], ["H", "2i", 0.316, 0.0418, 0.5165], ["H", "2i", 0.3253, 0.6382, 0.3926], ["H", "2i", 0.3443, 0.2298, 0.2086], ["H", "2i", 0.3525, 0.5009, 0.7191], ["H", "2i", 0.4085, 0.0837, 0.3808], ["O", "2i", 0.215, 0.4333, 0.1091], ["O", "2i", 0.3888, 0.2526, 0.7202], ["N", "2i", 0.0222, 0.0099, 0.7129], ["N", "2i", 0.2428, 0.8309, 0.6448], ["S", "2i", 0.348, 0.048, 0.8671]], "relaxed_in": "r²SCAN+rVV10", "starting_structure": "a measured one from the Crystallography Open Database"}, "ground_state": {"method": "r²SCAN+rVV10", "program": "dft", "energy_above_hull_meV_per_atom": 210, "magnetic_order": "none"}, "notes_on_the_results": {"notes": ["Electrons, whose edge lies at Γ: 5.49 mₑ along a, 66 at 18° from the normal to the ab plane and 160 at 19° from b, with a harmonic mean of 14.7. Their density-of-states mass, with all bands and valleys, is 8.26 mₑ. At the edge's own wavevector, the next band lies 0.50 eV higher. Among the states within 0.1 eV of the edge, that vertical distance falls to about 0.26 eV.", "Holes, whose edge lies at a point near k = (0.44, 0, −0.33): 7.38 mₑ at 9° from a, 13.4 at 20° from the normal to the ac plane and 53 at 19° from c, with a harmonic mean of 13.1. Their density-of-states mass, with all bands and valleys, is 9.32 mₑ. At the edge's own wavevector, the next band lies 0.17 eV lower. Among the states within 0.1 eV of the edge, that vertical distance falls to about 0.03 eV.", "The remaining notes are on the crystal's structure and ground state.", "Its volume ends 8% smaller than in the measured structure from which it began. The calculation leaves out thermal and zero-point expansion."], "on_the_method": {"known_error": "We have no test on crystals of molecules or on bands as narrow as its electrons' and holes', whose masses depend strongly on the functional, and whose real carriers often hop as small polarons."}}, "run_times": {"this_property": ["r²SCAN+rVV10 single point with band energies, 5 runs (70 atoms, 18 k-points): from 15 s (bands at 50 k-points) to 2.0 min (bands at 279 k-points) on 16 vCPUs, summing to 4.2 min.", "BoltzTraP2, band interpolation and Boltzmann transport (70 atoms, 5 bands, 289 irreducible k-points): 3 s on 4 vCPUs (AMD EPYC).", "Together these used 68 vCPU-minutes."]}}